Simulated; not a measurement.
{"formula": "La6RuIr2Pt", "space_group": "R3", "property": "Mössbauer parameters", "of": {"nucleus": "193Ir"}, "method": {"name": "r²SCAN", "program": "dft", "known_error": "These runs use's own PAW data, which differ from the ground state's."}, "notes": ["Spin–orbit coupling is left out, which can move the gradients at and beside Ir and Pt. In our tests it moved some heavy elements' by next to nothing, and Bi's in Bi₂Se₃ by over half."], "values": {"sites": {"Ir1": {"isomer_shift_mm_per_s": 3.27, "quadrupole_splitting_mm_per_s": -1.83, "Vzz_1e21_V_per_m2": -11.8, "asymmetry": 0, "Vzz_axis": "along c"}, "Ir2": {"isomer_shift_mm_per_s": 3.46, "quadrupole_splitting_mm_per_s": -1.82, "Vzz_1e21_V_per_m2": -11.8, "asymmetry": 0, "Vzz_axis": "along c"}}, "mean_isomer_shift_mm_per_s": 3.36}, "structure": {"cell": {"a": 7.246, "c": 19.83}, "sites": [["La", "9b", 0.004, 0.6588, 0], ["La", "9b", 0.0049, 0.3349, 0.1632], ["Ru", "3a", 0, 0, 0.4127], ["Ir", "3a", 0, 0, 0.248], ["Ir", "3a", 0, 0, 0.7501], ["Pt", "3a", 0, 0, 0.9154]], "relaxed_in": "r²SCAN", "starting_structure": "a calculated one from the Alexandria database"}, "ground_state": {"method": "r²SCAN", "program": "dft", "energy_above_hull_meV_per_atom": 46, "magnetic_order": "none"}, "notes_on_the_results": {"notes": ["The parameters are for atoms at rest. Velocities are for the γ ray of 73 keV. The splitting has the sign of eQVzz, for the ground level's tabulated quadrupole moment Q of +751 mb (Stone, IAEA, INDC(NDS)-0833, 2021). A site's number counts its element's sites in the structure's order.", "By Löwdin's projections in the DFT code, Ir1's d orbitals hold 8.13 electrons, and dxy + dx²−y² − (dxz + dyz)/2 − dz² is +0.05, with z along the axis of Vzz; Ir2's d orbitals hold 8.15 electrons, and dxy + dx²−y² − (dxz + dyz)/2 − dz² is +0.02, with z along the axis of Vzz. These counts move charge from anions to cations, so they compare only between sites with like neighbours, and to about 0.03 electron. A positive imbalance makes Vzz more positive, but uneven p orbitals, which aren't counted, often outweigh it.", "The isomer shift is against Ir metal, from the density at the nucleus by a straight line that is fitted to the measured shifts of 7 sites. So few sites make the known error itself unsure, and five of them are complex ions, which we calculated in salts of our own choice."]}, "run_times": {"this_property": ["r²SCAN single point with electric field gradients (10 atoms, 12×12×12 k-mesh): 4.4 min on 16 vCPUs (Intel Xeon).", "r²SCAN single point with electric field gradients on a coarser k-mesh as a check (10 atoms, 9×9×9 k-mesh): 5.2 min on 4 vCPUs (Intel Xeon).", "r²SCAN single point (10 atoms, 7×7×7 k-mesh): 23 s on 16 vCPUs (AMD EPYC).", "Together these used 97 vCPU-minutes."]}}